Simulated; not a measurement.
{"formula": "AgRu2(P2O7)2", "space_group": "P-1", "property": "electronic permittivity and Born charges", "method": {"name": "HSE06 perturbation theory, with the ions held, on the structure from r²SCAN, in its magnetic order", "program": "dft", "known_error": "In our tests of HSE06 on 15 magnetic insulators, beside four in which it gave no value or didn't finish, the electronic permittivity was typically 6% from the measured one, and no crystal's mean error was much over 10%, except in two compounds of Eu, whose values were 20 and 51% too high, but no tested crystal had a moment on a 4d or 5d metal."}, "notes": ["HSE06, or a U, can also open a gap in a crystal that is really a metal, and an insulator's response then doesn't apply to it.", "The structure's stability wasn't tested in HSE06.", "The remaining notes are on the crystal's structure and ground state.", "Without a U, r²SCAN can turn an insulating oxide or halide with moments into a metal.", "r²SCAN can give a metal moments that are too large, or that the real one lacks, and can choose the wrong order."], "caution": "Some of these results are doubtful; see the notes after them.", "values": {"electronic_permittivity": null, "refractive_index": null, "principal_refractive_indices": null, "birefringence": null, "reflectance_below_the_gap": null, "electronic_polarisability_Å3_per_formula_unit": null, "electronic_permittivity_tensor": null, "born_charges_e": null}, "structure": {"cell": {"a": 4.803, "b": 6.994, "c": 8.002, "alpha": 91.06, "beta": 92.6, "gamma": 105.75}, "sites": [["Ag", "1a", 0, 0, 0], ["Ru", "1b", 0, 0, 0.5], ["Ru", "1e", 0.5, 0.5, 0], ["P", "2i", 0.0212, 0.6266, 0.7547], ["P", "2i", 0.3822, 0.7643, 0.3015], ["O", "2i", 0.1347, 0.3264, 0.0915], ["O", "2i", 0.1182, 0.8033, 0.6473], ["O", "2i", 0.184, 0.9024, 0.3047], ["O", "2i", 0.2043, 0.5453, 0.3524], ["O", "2i", 0.278, 0.5478, 0.801], ["O", "2i", 0.3721, 0.1902, 0.5653], ["O", "2i", 0.4705, 0.7527, 0.1211]], "relaxed_in": "r²SCAN", "starting_structure": "a calculated one from the Open Quantum Materials Database"}, "ground_state": {"method": "r²SCAN", "program": "dft", "energy_above_hull_meV_per_atom": 0, "magnetic_order": "ferromagnetic"}, "notes_on_the_results": {"notes": ["Those differ slightly, which adds to the error of any difference between the runs, and can by itself fail a check.", "The field's first k-mesh was too coarse, so HSE06's response is from a finer one.", "The numbers that follow are only as calculated, and are too unsure to count as results. In HSE06 the least direct gap is under our limit of 0.3 eV, below which the response to a field may not be converged.", "Electronic permittivity ε∞, with the ions held: principal values of 3.78, 4.72 and 14.54, with a mean of 7.68. Well below the gap and above the vibrations, the mean gives a refractive index of 2.771, and the birefringence is 1.869.", "Born charges in e, as means over directions, with their range over an element's sites: Ag +1.37, Ru +2.56 to +5.36, P +4.46 to +4.55, O −2.33 to −1.49.", "The crystal has no gap in r²SCAN, and a separate run found one of 0.24 eV in HSE06.", "Where the gap without exact exchange is narrow or closed, as it is here, HSE06's electronic permittivity can be far off.", "The remaining notes are on the crystal's structure and ground state.", "The ground state leaves out spin–orbit coupling, which is strong on Ru, and can change or remove the moments, and with them the order and any gap."]}, "run_times": {"this_property": ["HSE06 single point (21 atoms, 36 k-points, spin-polarised): 69 s on 16 vCPUs (AMD EPYC).", "HSE06 DFPT permittivity and Born charges with their ground state (21 atoms, 36 k-points, spin-polarised): 48 min on 32 vCPUs (AMD EPYC).", "PBEsol+U single point, 13 runs (21 atoms, spin-polarised): from 12 s (24 k-points, light settings) to 60 s (40 k-points) on 4 vCPUs (AMD EPYC), summing to 6.2 min.", "PBEsol+U single point, 2 runs (21 atoms, spin-polarised): 29 s (160 k-points) and 63 s (360 k-points) on 16 vCPUs (AMD EPYC).", "PBEsol+U search for the lowest filling of the orbitals, 2 runs (21 atoms, 12 k-points, spin-polarised, light settings): 10 s to 2.0 min each on 4 vCPUs (AMD EPYC).", "PBEsol+U single point with band energies, 3 runs (21 atoms, 360 k-points, spin-polarised): from 58 s (bands at 14 k-points) to 94 s (bands at 468 k-points) on 16 vCPUs (AMD EPYC), summing to 3.8 min.", "HSE06 DFPT permittivity and Born charges with their ground state (21 atoms, 140 k-points, further k-points of its own for the field's response, spin-polarised): 1.7 h on 32 vCPUs (AMD EPYC).", "Together these used 83 vCPU-hours."]}}